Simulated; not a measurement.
{"formula": "HfZrO4", "space_group": "P-1", "property": "core-level shift in X-ray photoemission", "of": {"line": "O 1s", "reference": "IrO₂, in space group 136"}, "method": {"name": "r²SCAN without spin–orbit coupling, with a core electron taken out of one atom in a supercell of 48 atoms, and the valence electrons relaxed (ΔSCF). Our own script subtracts the reference crystal's result", "program": "VASP 6.6.1, with our DFT code and pydefect 0.10.1 for a charged supercell's images", "known_error": "In our tests on 16 lines of oxides with a gap, 11 shifts were 0.4 to 1.5 eV above the measured ones, by 1.1 on average, and the others, which were Ti's and those of the narrow-gap Bi₂O₂Se, were up to 0.8 below them."}, "notes": ["The hole leaves the supercell charged. The screening part includes a correction of +0.54 eV for its periodic images, with the electrons' permittivity of 4.5 to 4.8 that our DFT code gives in r²SCAN.", "Counted from the valence band's top, as the known error's measurements of such crystals are too, a shift tells as much of that top as of the atom's charge. Counted from the Fermi level, as most spectra are, the line would lie higher by up to that top's real distance from the conduction band. The top is r²SCAN's, whose error differs between kinds of state, so a small shift between two crystals with unlike tops may be the functional's.", "The sites of O are numbered as the structure lists them, and a value without a site is the mean over its atoms.", "A positive shift is a higher binding energy than the reference's. The initial-state part is from the level's depth in the ground state, and the screening part is positive where the hole is screened less well than in the reference. Satellites, vibrations and surfaces are left out.", "The level's depth is from the crystal's own cell, and the screening part from two runs of the supercell with the same settings, with the hole and without. There the hole's atom is a species of its own, and the others may have softer PAW files.", "The reference was calculated at its measured structure.", "The remaining notes are on the crystal's structure and ground state.", "The gap in r²SCAN is typically 20 to 30% too narrow, by our tests."], "values": {"binding_energy_from_the_valence_band_top_eV": 528.0, "binding_energy_shift_eV": -2.0, "initial_state_part_eV": -3.58, "screening_part_eV": 1.57, "binding_energy_from_the_valence_band_top_by_site_eV": {"O1": 528.28, "O2": 528.2, "O3": 527.76, "O4": 527.74}, "binding_energy_shift_by_site_eV": {"O1": -1.72, "O2": -1.8, "O3": -2.24, "O4": -2.26}, "initial_state_part_by_site_eV": {"O1": -3.32, "O2": -3.37, "O3": -3.79, "O4": -3.83}, "screening_part_by_site_eV": {"O1": 1.6, "O2": 1.58, "O3": 1.55, "O4": 1.57}, "counted_from": "the valence band's top", "reference_counted_from": "the Fermi level"}, "structure": {"cell": {"a": 5.134, "b": 5.204, "c": 5.313, "alpha": 89.89, "beta": 80.57, "gamma": 89.85}, "sites": [["Hf", "2i", 0.223, 0.4588, 0.2084], ["Zr", "2i", 0.2246, 0.0427, 0.7095], ["O", "2i", 0.0505, 0.7553, 0.9783], ["O", "2i", 0.052, 0.7404, 0.4781], ["O", "2i", 0.429, 0.1673, 0.3436], ["O", "2i", 0.4319, 0.3343, 0.8448]], "relaxed_in": "r²SCAN", "starting_structure": "an ordered model of a disordered alloy, made by putting other elements into a structure from the Materials Project or the Crystallography Open Database and relaxing it with the learned potential PET-OMat"}, "ground_state": {"method": "r²SCAN", "program": "our DFT code", "energy_above_hull_meV_per_atom": 0, "magnetic_order": "none"}, "run_times": {"this_property": ["Our DFT code, r²SCAN DFPT permittivity and Born charges with their ground state (12 atoms, 72 k-points, further k-points of its own for the field's response): 8 s on 16 vCPUs (AMD EPYC).", "pydefect, image-charge correction: 2 s on 4 vCPUs (AMD EPYC).", "Its runs, timed or not, include those on its reference."]}}